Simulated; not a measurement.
{"formula": "TlBiO2", "space_group": "C2/c", "property": "band gap under pressure", "method": {"name": "r²SCAN+rVV10, from cells of slightly less and more volume with the shape and atoms relaxed, at 0 K", "program": "dft", "known_error": "In our tests of r²SCAN on nine mostly stiff crystals without moments, the gap's dE/d ln V was on average 1.0 eV from the measured one and its dE/dP 7 meV per GPa, though a soft crystal's error per GPa can be many times that."}, "notes": ["Its molecules, chains or layers are only weakly bound to one another, so the modulus, and any slope per GPa, is rough.", "The slopes leave out spin–orbit coupling, which can change them.", "The remaining notes are on the crystal's structure and ground state.", "The gap in r²SCAN+rVV10 is typically 20 to 30% too narrow, by our tests."], "caution": "The crystal's structure or ground state is in some doubt; see the notes after the results.", "structure": {"cell": {"a": 7.551, "b": 10.103, "c": 5.611, "beta": 130.24}, "sites": [["Tl", "4e", 0, 0.1412, 0.25], ["Bi", "4e", 0, 0.599, 0.25], ["O", "8f", 0.2283, 0.4847, 0.2302]], "relaxed_in": "r²SCAN+rVV10", "starting_structure": "a calculated one, made by putting other elements into a structure from the Materials Project or the Crystallography Open Database and relaxing it with the learned potential PET-OMat"}, "values": {"gap_slope_with_pressure_meV_per_GPa": -231, "gap_slope_with_log_volume_eV": 4.81, "least_direct_gap_slope_with_log_volume_eV": 5.08, "hydrostatic_bulk_modulus_GPa": 20.8}, "ground_state": {"method": "r²SCAN+rVV10", "program": "dft", "energy_above_hull_meV_per_atom": 31, "band_gap_eV": 1.35, "band_gap_with_spin_orbit_eV": 1.28, "magnetic_order": "none"}, "notes_on_the_results": {"notes": ["With 2% less and more volume (steps of 0.02 in ln V), and the shape and atoms relaxed, the pressure changes by +0.45 and −0.38 GPa, which is a bulk modulus of 20.8 GPa. Each 1% of volume changes a by 0.11%, b by 0.85% and c by 0.05%, and the angles too.", "The r²SCAN+rVV10 gap changes by −96 meV when squeezed and by +96 meV when stretched, so dE/d ln V is 4.81 eV and dE/dP is −231.1 meV per GPa.", "The least direct gap changes by −104 meV when squeezed and by +99 meV when stretched, so its dE/d ln V is 5.08 eV and its dE/dP is −244.3 meV per GPa.", "The remaining notes are on the crystal's structure and ground state.", "The crystal lies 31 meV per atom above another structure of this formula, one from our own calculations in space group I-4."]}, "run_times": {"this_property": ["r²SCAN+rVV10 relaxation in a fixed cell, 9 runs (8 atoms, 224 k-points): from 5 s (1 step) to 16 s (4 steps) on 16 vCPUs, summing to 75 s.", "r²SCAN+rVV10 single point with band energies, 3 runs (8 atoms, 60 k-points, bands at 76 k-points): 6 to 8 s each on 4 vCPUs (AMD EPYC), summing to 21 s.", "Together these used 21 vCPU-minutes."]}}